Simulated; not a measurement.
{"formula": "NaLiSO4", "space_group": "P31c", "property": "electric field gradients and quadrupole couplings", "method": {"name": "r²SCAN", "program": "dft", "known_error": "In our tests on 74 crystals, 83 quadrupole couplings of various elements lay typically 10% from the measured ones, and within 25% four times in five, though small ones can be far off."}, "notes": ["The gradients are for atoms at rest. Vzz is the tensor's principal value of largest size. A coupling is the size of eQVzz/h, for the isotope's tabulated quadrupole moment Q (Stone, IAEA, INDC(NDS)-0833, 2021). A site's number counts its element's sites in the structure's order.", "The remaining notes are on the crystal's structure and ground state.", "The gap in r²SCAN is typically 20 to 30% too narrow, by our tests."], "caution": "Some of these results are doubtful; see the notes after them.", "values": {"sites": {"Na": {"Vzz_1e21_V_per_m2": 0.68, "asymmetry": 0.83, "Vzz_axis": "at 80° to its shortest bond (to O)", "isotope": "23Na", "quadrupole_coupling_size_MHz": 1.71, "highest_NQR_line_MHz": 0.946}, "Li": {"Vzz_1e21_V_per_m2": 0.117, "asymmetry": 0.91, "isotope": "7Li", "quadrupole_coupling_size_MHz": 0.113, "highest_NQR_line_MHz": 0.064}, "S1": {"Vzz_1e21_V_per_m2": 1.56, "asymmetry": 0.0, "isotope": "33S", "quadrupole_coupling_size_MHz": 2.62, "highest_NQR_line_MHz": 1.31}, "S2": {"Vzz_1e21_V_per_m2": -0.24, "asymmetry": 0.0, "isotope": "33S", "quadrupole_coupling_size_MHz": 0.396, "highest_NQR_line_MHz": 0.198}, "S3": {"Vzz_1e21_V_per_m2": -0.14, "asymmetry": 0.0, "isotope": "33S", "quadrupole_coupling_size_MHz": 0.236, "highest_NQR_line_MHz": 0.118}, "O1": {"Vzz_1e21_V_per_m2": 14.5, "asymmetry": 0.0, "isotope": "17O", "quadrupole_coupling_size_MHz": 9.0, "highest_NQR_line_MHz": 2.7}, "O2": {"Vzz_1e21_V_per_m2": 12.9, "asymmetry": 0.0, "isotope": "17O", "quadrupole_coupling_size_MHz": 8.0, "highest_NQR_line_MHz": 2.4}, "O3": {"Vzz_1e21_V_per_m2": 13.0, "asymmetry": 0.0, "isotope": "17O", "quadrupole_coupling_size_MHz": 8.02, "highest_NQR_line_MHz": 2.41}, "O4": {"Vzz_1e21_V_per_m2": 13.7, "asymmetry": 0.17, "isotope": "17O", "quadrupole_coupling_size_MHz": 8.47, "highest_NQR_line_MHz": 2.53}, "O5": {"Vzz_1e21_V_per_m2": 13.4, "asymmetry": 0.05, "isotope": "17O", "quadrupole_coupling_size_MHz": 8.28, "highest_NQR_line_MHz": 2.48}, "O6": {"Vzz_1e21_V_per_m2": 13.2, "asymmetry": 0.01, "isotope": "17O", "quadrupole_coupling_size_MHz": 8.18, "highest_NQR_line_MHz": 2.45}}}, "structure": {"cell": {"a": 7.597, "c": 9.835}, "sites": [["Na", "6c", 0.0263, 0.4813, 0], ["Li", "6c", 0.037, 0.791, 0.2287], ["S", "2a", 0, 0, 0.4885], ["S", "2b", "1/3", "2/3", 0.2947], ["S", "2b", "1/3", "2/3", 0.7261], ["O", "2a", 0, 0, 0.3351], ["O", "2b", "1/3", "2/3", 0.1448], ["O", "2b", "1/3", "2/3", 0.8762], ["O", "6c", 0.0983, 0.2119, 0.0383], ["O", "6c", 0.1593, 0.6831, 0.6748], ["O", "6c", 0.2293, 0.7742, 0.347]], "relaxed_in": "r²SCAN", "starting_structure": "a measured one from the Crystallography Open Database"}, "ground_state": {"method": "r²SCAN", "program": "dft", "energy_above_hull_meV_per_atom": 0, "magnetic_order": "none"}, "notes_on_the_results": {"notes": ["Where the asymmetry is near 1, Vzz's sign and axis say little."]}, "run_times": {"this_property": ["r²SCAN single point with electric field gradients (42 atoms, 81 k-points): 13 s on 16 vCPUs (AMD EPYC)."]}}